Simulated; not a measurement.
{"formula": "BaCaFeF7", "space_group": "P2/c", "property": "lattice thermal conductivity", "of": {"temperature_K": 300}, "method": {"name": "the phonons' Boltzmann equation with three-phonon, four-phonon and isotope scattering but none by spins, and wave-like tunnelling between branches, on forces from r²SCAN+U", "program": "The DFT code, phono3py 4.13 and FourPhonon 1.3, with our own scripts for the force constants", "known_error": "In our test of r²SCAN near 300 K on 7 crystals with such strongly damped phonons, it was typically a factor of 1.4 from the measured value, and mostly too low. None of those was a metal or a magnet, or held hydrogen."}, "notes": ["The crystal is taken as perfectly ordered, and any mixing of its elements on one kind of site, as in a solid solution, would usually lower the conductivity, and greatly if their masses differ widely.", "The conductivity is a mean over directions, for the perfect lattice as it is at 0 K, whether or not that survives to this temperature.", "The force constants were fitted to the forces in 70 randomly displaced supercells, with Born charges found by perturbation theory with PBEsol+U, on the crystal as relaxed in that, with a U of 3.5 eV on Fe.", "The forces are those of the antiferromagnetic state that was calculated, at 0 K. Heat that the spins carry is left out, and so is their scattering of phonons. That scattering would lower the lattice's part, above all where the spins are disordered. In our test at 300 K, MnF₂, MnO and MnTe, and NiO and Fe₂O₃ with a U, came out at 0.7 to 1.4 times their measured conductivities, but Cr₂O₃ at 3.4 times.", "The strongest bonds set the cubic forces' share, which says little of a loosely held atom.", "The carriers' medians are weighted by the heat that each mode carries, and that of the free path needn't be the product of the other two. These medians follow whichever modes still carry the heat, so more scattering can raise them.", "Branches are counted from the lowest at each wavevector.", "The phonons' mesh has 147 wavevectors, and a listed mode's share of the heat is that of all its equivalent wavevectors together. The modes nearest Γ also stand for the longer waves that the mesh misses, so their shares, and those of the lowest frequencies, depend on the mesh. The four-phonon rates are sampled at random, so the lifetime and share of a mode that is scattered mostly that way can be far off.", "Tunnelling between branches is in the conductivity, and is left out of the shares of the heat and of the medians.", "An element's sites are numbered in the order in which the structure lists them.", "The heat capacity and the diffusivity too are the vibrations' alone.", "Wavevectors q are in the reciprocal axes of the conventional cell.", "The remaining notes are on the crystal's structure and ground state.", "In our tests on five chlorides and bromides, the gap in r²SCAN with a U was up to 1.5 eV too narrow. We have tested no fluoride, whose gap may be several eV too narrow.", "r²SCAN+U can choose the wrong magnetic order, or give one to a crystal that really has none."], "caution": "Some of these results are doubtful; see the notes after them.", "structure": {"cell": {"a": 5.428, "b": 5.435, "c": 19.715, "beta": 103.71}, "sites": [["Ba", "4g", 0.1785, 0.2398, 0.4309], ["Ca", "2e", 0, 0.6798, 0.25], ["Ca", "2f", 0.5, 0.2099, 0.25], ["Fe", "4g", 0.3244, 0.2265, 0.6193], ["F", "4g", 0.0035, 0.2846, 0.9439], ["F", "4g", 0.1496, 0.0207, 0.6777], ["F", "4g", 0.24, 0.3795, 0.3102], ["F", "4g", 0.2474, 0.4971, 0.6756], ["F", "4g", 0.3412, 0.0631, 0.0632], ["F", "4g", 0.3696, 0.1218, 0.8146], ["F", "4g", 0.4778, 0.4061, 0.5596]], "relaxed_in": "r²SCAN+U (U = 2.5 eV on Fe)", "starting_structure": "a guess, made by putting other elements into another crystal's structure, and relaxing or resizing it with learned potentials"}, "values": {"conductivity_W_per_m_K": 0.96, "conductivity_by_axis_W_per_m_K": {"a": 1.1, "b": 0.95, "c": 0.85}, "isotopically_pure_conductivity_W_per_m_K": 0.96, "conductivity_in_100_nm_grains_W_per_m_K": 0.92, "conductivity_by_axis_within_one_100_nm_grain_W_per_m_K": {"a": 1.1, "b": 0.92, "c": 0.8}, "frequency_below_which_heat_is_carried_in_100_nm_grains_cm-1": {"50%": 49, "90%": 290}, "percent_of_heat_by_the_lowest_three_branches_in_100_nm_grains": 42, "lattice_thermal_diffusivity_mm2_per_s": 0.38, "isochoric_heat_capacity_MJ_per_m3_K": 2.54, "heat_carriers": {"median_free_path_nm": 3.5, "median_speed_km_per_s": 1.9, "median_lifetime_ps": 1.8, "percent_of_heat_capacity_that_carries_half_the_heat": 0.94}, "frequency_below_which_heat_is_carried_cm-1": {"50%": 45, "90%": 268}, "percent_of_heat_by_frequency_cm-1": {"0 to 50": 55, "50 to 100": 23, "100 to 150": 5, "150 to 200": 4, "200 to 250": 3, "250 to 300": 2, "300 to 350": 3, "350 to 400": 2, "over 400": 4}, "percent_of_heat_by_branch": {"1": 19, "2": 18, "3": 8, "4": 6, "5": 11, "6": 2, "7 to 120": 37}, "modes_that_carry_the_most_heat": [{"branch": 5, "at": "q = (0, 0, 1/3)", "equivalent_wavevectors": 2, "frequency_cm-1": 31, "speed_km_per_s": 5.0, "lifetime_ps": 7.5, "percent_of_heat": 5.0}, {"branch": 1, "at": "q = (1/7, 0, 0)", "equivalent_wavevectors": 2, "frequency_cm-1": 21, "speed_km_per_s": 2.6, "lifetime_ps": 10, "percent_of_heat": 3.0}, {"branch": 2, "at": "q = (0, 1/7, 1/3)", "equivalent_wavevectors": 4, "frequency_cm-1": 29, "speed_km_per_s": 2.6, "lifetime_ps": 5.9, "percent_of_heat": 2.9}, {"branch": 1, "at": "q = (1/7, 0, −1/3)", "equivalent_wavevectors": 2, "frequency_cm-1": 23, "speed_km_per_s": 2.7, "lifetime_ps": 7.8, "percent_of_heat": 2.5}, {"branch": 5, "at": "q = (1/7, 0, −1/3)", "equivalent_wavevectors": 2, "frequency_cm-1": 44, "speed_km_per_s": 3.9, "lifetime_ps": 3.4, "percent_of_heat": 2.4}, {"branch": 3, "at": "q = (0, 1/7, 0)", "equivalent_wavevectors": 2, "frequency_cm-1": 38, "speed_km_per_s": 3.7, "lifetime_ps": 3.6, "percent_of_heat": 2.3}, {"branch": 2, "at": "q = (1/7, 0, 0)", "equivalent_wavevectors": 2, "frequency_cm-1": 26, "speed_km_per_s": 2.8, "lifetime_ps": 6.6, "percent_of_heat": 2.2}, {"branch": 1, "at": "q = (0, 1/7, 1/3)", "equivalent_wavevectors": 4, "frequency_cm-1": 26, "speed_km_per_s": 2.4, "lifetime_ps": 4.5, "percent_of_heat": 1.9}], "heat_capacity_weighted_anharmonic_linewidth_percent_of_frequency": 6.6, "cubic_forces_at_classical_thermal_displacements_percent_of_harmonic": 21, "four_phonon_percent_of_heat_carrying_phonons_scattering": 21, "tunnelling_percent_of_conductivity": 51}, "ground_state": {"method": "r²SCAN+U", "program": "dft", "energy_above_hull_meV_per_atom": 3, "magnetic_order": "antiferromagnetic"}, "notes_on_the_results": {"notes": ["The conductivity would be 15% higher without four-phonon scattering, and unchanged in the relaxation-time approximation.", "Our own correction for the longest sound waves, which phono3py's mesh samples poorly, gives 7% of the conductivity.", "The grains' walls are taken to scatter every phonon. The conductivity in grains includes 0.49 W/(m K) of tunnelling, which was calculated again with the walls' scattering added to the modes' widths. The values by axis within one grain include tunnelling.", "Tunnelling isn't calculated again for the mean values without four-phonon scattering and with one isotope of each element, but is held at 0.49 W/(m K).", "By the fitted force constants, the lowest optical mode at Γ is 32 cm⁻¹, moving the atoms mostly along b, with 53% of its kinetic energy on F (18% on F7), 18% on Ba, 16% on Fe and 13% on Ca; and the lowest mode of the waves that double the cell, at q = (0, 0, 1/2), is 16 cm⁻¹, with 42% of its kinetic energy on F, 30% on Ba, 17% on Fe and 12% on Ca. Under 40 cm⁻¹ the fit can be off by tens of cm⁻¹, and can hide a weak instability. A mode can be low because its atoms are heavy, so these shares needn't show which atom is held most loosely.", "At 300 K its phonons are strongly damped. Heat then also shifts their frequencies, which is left out, and can change the value by a third or more.", "A separate calculation of its harmonic spectrum, by frozen waves, found no imaginary mode at its own wavevectors."]}, "run_times": {"this_property": ["Drawing of randomly displaced supercells: 5 s on 4 vCPUs (AMD EPYC).", "r²SCAN+U single point, 74 runs (spin-polarised): from 22 s (120 atoms, 2 k-points) to 3.8 min (200 atoms, 3 k-points) on 16 vCPUs, summing to 88 min.", "PBEsol+U single point (40 atoms, 18 k-points, spin-polarised): 92 s on 4 vCPUs (Intel Xeon).", "PBEsol+U single point (40 atoms, 72 k-points, spin-polarised): 1.8 min on 16 vCPUs (Intel Xeon).", "PBEsol+U relaxation (40 atoms, 18 k-points, spin-polarised, 5 steps): 38 s on 16 vCPUs (Intel Xeon).", "PBEsol+U single point with band energies, 2 runs (40 atoms, 72 k-points, spin-polarised): 2.5 min (bands at 25 k-points) and 3.1 min (bands at 53 k-points) on 16 vCPUs (Intel Xeon).", "PBEsol+U DFPT permittivity and Born charges with their ground state (40 atoms, 18 k-points, further k-points of its own for the field's response, spin-polarised): 2.0 min on 16 vCPUs (Intel Xeon).", "phono3py and FourPhonon, phonon Boltzmann transport with three-phonon scattering and randomly sampled four-phonon processes, after a fit of force constants to given forces (40 atoms, 147 three-phonon q-points): 26 min on 16 vCPUs (AMD EPYC).", "Together these used 33 vCPU-hours."]}}